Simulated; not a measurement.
{"formula": "Sr4As2O", "space_group": "I4/mmm", "property": "point defect", "of": {"defect": "La on Sr's site", "site": ["Sr", "4c", 0, 0.5, 0]}, "method": {"name": "r²SCAN+rVV10 supercell at one k-point, searched from several starting structures in PBEsol, corrected for its size, and set against HSE06's band edges", "program": "VASP 6.6.1, with our DFT code for the band edges and the permittivity, and pydefect 0.10.1 for the correction"}, "notes": ["Only the nearest neighbours are listed, so longer bonds may be left out.", "The remaining notes are on the crystal's structure and ground state.", "The gap in r²SCAN+rVV10 is typically 20 to 30% too narrow, by our tests."], "caution": "Some of these results are doubtful; see the notes after them.", "structure": {"cell": {"a": 4.827, "c": 16.284}, "sites": [["Sr", "4c", 0, 0.5, 0], ["Sr", "4e", 0, 0, 0.1731], ["As", "4e", 0, 0, 0.364], ["O", "2a", 0, 0, 0]], "relaxed_in": "r²SCAN+rVV10", "starting_structure": "a calculated one from the Materials Project"}, "values": {"host_band_gap_eV": 1.83, "stable_charges": [1, 0], "transition_levels": [{"charges": "+1/0", "above_valence_band_eV": 1.82, "below_conduction_band_eV": 0.01, "kind": "shallow donor"}], "formation_energy_with_fermi_level_at_valence_band_top_eV": {"+1": -1.37, "0": 0.45}, "formation_energy_with_fermi_level_in_mid_gap_eV": -0.46, "growth_for_these_energies": {"favours_the_defect": "most", "chemical_potentials_from_elements_at_0_K_eV": {"La": -0.15, "Sr": 0.0}, "in_equilibrium_with": ["elemental Sr", "solid LaAs from the Materials Project", "solid La₂O₃ from the Materials Project"]}}, "ground_state": {"method": "r²SCAN+rVV10", "program": "our DFT code", "energy_above_hull_meV_per_atom": 0, "magnetic_order": "none"}, "notes_on_the_results": {"notes": ["Charges from +1 to −1 were calculated, in a supercell of 56 atoms whose images lie 9.7 Å apart. There, at one mean-value k-point, away from Γ, VASP relaxed nine defect structures with PBEsol, and then, with r²SCAN+rVV10, the best at each charge that the defect held. A relaxation stops, often at its first step in the second functional, once it is predicted to gain under 4 meV more in the first or 8 meV in the second, and that gain is counted. One that runs out of steps may have up to 50 meV left. The size correction (after Kumagai and Oba) uses a static permittivity of 25 to 44 by axis. Of two sites it is on the one that is lowest at a charge of +1, by 0.22 eV in PBEsol. Its other charges were started only there, and on another site its levels may differ.", "Aligned by the mean electrostatic potential, HSE06's valence-band top lies 0.24 eV below r²SCAN+rVV10's, and its conduction-band bottom 0.10 eV above r²SCAN+rVV10's, whose gap is 1.49 eV with the supercell's settings. Unless it is said below, a deep level stays put while those edges move, so its depth changes by that edge's shift.", "The level (+1/0) is shallow: no deeper state of its electron was found by a search that began in PBEsol, and a hydrogen-like model with a calculated band mass of 0.3 free-electron masses binds it by under 0.01 eV.", "At a charge of +1, it has 2 O at 2.34 Å and 4 As at 3.21 Å, where Sr had 2 O at 2.41 Å and 4 As at 3.28 Å.", "Where La has a partly filled d or f shell, its levels are less sure, since r²SCAN misplaces such a shell. At a charge of −1 the extra electrons spread widely from each of the search's usual starting structures that settled in PBEsol, whose conduction band lies too low. So two distorted starting structures were relaxed again at a k-point where that band lies 0.29 eV higher. None gave a settled structure with those electrons localised in the gap. A DX centre isn't ruled out.", "O₂ is taken as no richer than at 1000 K and 1 bar, and all else is at 0 K. With the Fermi level less than 1.37 eV above the valence-band top its energy is below zero, so it would form until it had pushed the Fermi level back."], "on_the_method": {"known_error": "Twenty donors' levels were 0.15 eV from measured ones on average, but the seven deeper than 0.1 eV were 0.4 off and the worst 1.4; formation energies were 0.5 eV off for Schottky and Frenkel pairs, nearly all in halides, and a like calculation of neutral oxygen vacancies was 0.8 eV off."}}, "run_times": {"this_property": ["Our DFT code, r²SCAN single point, 2 runs (7 atoms): 6 s (75 k-points) and 7 s (243 k-points) on 4 vCPUs (AMD EPYC).", "Our DFT code, r²SCAN single point with band energies, 2 runs (7 atoms, 75 k-points): 6 s (bands at 6 k-points) and 13 s (bands at 39 k-points) on 4 vCPUs (AMD EPYC).", "Our DFT code, HSE06 single point with band energies (7 atoms, 75 k-points, bands at 1 k-point): 24 s on 16 vCPUs (AMD EPYC).", "Our DFT code, r²SCAN single point with band energies (7 atoms, 147 k-points, bands at 4 k-points): 8 s on 4 vCPUs (AMD EPYC).", "Our DFT code, r²SCAN DFPT Γ-point phonons, permittivity and Born charges with their ground state (7 atoms, 72 k-points, further k-points of its own for the field's response): 18 s on 16 vCPUs (AMD EPYC).", "Our DFT code, r²SCAN DFPT Γ-point phonons with their ground state (7 atoms, 392 k-points): 32 s on 16 vCPUs (AMD EPYC).", "pydefect, finite-size charge corrections, 14 runs: 2 to 5 s each on 4 vCPUs (AMD EPYC), summing to 40 s.", "Its runs, timed or not, include those on the perfect crystal, and any on an element, but not those behind its hull of competing phases."]}}